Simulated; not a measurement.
{"material": "amorphous La₂Si₂O₇", "defect": "interstitial C", "method": "These results are calculated by density functional theory, in the hybrid HSE06 unless a key names another functional. The film is modelled by 6 periodic cells, with no surface, which were chosen from 8 for a low energy, a wide gap and few dangling bonds. First the learned potential PET-MAD-S 1.6 quenched them from the melt at about 70 K/ps, with springs to keep hot anions from pairing. r²SCAN then aged each by keeping whichever of over 100 local disturbances lowered it, and r²SCAN+rVV10 relaxed it to zero stress. Plain r²SCAN then relaxed its atoms once more. Each site is a random hollow of a cell. The film only relaxes about the defect, and isn't melted or annealed with it, so an impurity that was there during growth may be bonded otherwise. The search can move the defect by a bond or more, and to another place at each charge. Our plane-wave PAW DFT code relaxed each charge at fixed volume and spin, first in r²SCAN (500 eV) from distorted starts and from the neighbouring charges' structures, and then in HSE06 (450 eV) from the best of those, at Γ. Spin–orbit coupling and zero-point motion are left out. Charged cells have Kumagai and Oba's correction, and vertical levels that of Gake et al., both in our own code, with the film's dielectric constants from perturbation theory in r²SCAN, at Γ in one to three of its cells.", "known_error": "In our tests, mostly on vacancies, H and main-group guests in oxides and nitrides, a site's thermodynamic level in HSE06 moved by 0.05 eV in VASP at the same structures (root mean square), by 0.2 in a cell four times as large, and by 0.2 with 60% more starts, which moved a mean of six sites by 0.1. Most hardly moved, and a few by 1 eV or more. Those starts moved HSE06's vertical levels by 0.4 eV, and formation energies in both HSE06 and r²SCAN by 0.2, apart from two sites in Si₃N₄. Where we compared them, HSE06's gaps of such cells lay from about 1.5 eV under measured ones (SiO₂ and AlN) to about 1 over (Nb₂O₅), so whether a level near an edge is in a real film's gap isn't settled.", "check_against_measurements": "In HSE06, eleven vertical levels in amorphous oxides were 0.9 eV from measured absorption, photoemission and detrapping energies (root mean square), which misses our bar of 0.6, though an absorption also has the attraction that these leave out. The error in a change was 1.2 eV, against 2.1 for predicting none. HSE06's thermodynamic levels in two silicate glasses failed against redox potentials in melts: under 80% of pairs were in order, and changes were worse than predicting none. A melt compensates each charge and these cells don't, and the errors follow the defect's charge, by about 1 eV for each unit.", "definitions": "A level is the Fermi level at which two relaxed charges are equal in energy, whatever barrier lies between them. A vertical level keeps the atoms of its first charge, and has no attraction between electron and hole. Each method's edges are its own highest filled and lowest empty levels of the same cell with nothing added. They can be tail states, and they and the film's own traps can lie on the miscoordinated atoms that a fast quench leaves. U is the level at which a charge gains an electron less that at which it loses one. It is given only at sites where every carrier is on or beside the defect, and the spin on the C changes in both steps with no bond between anions made or broken, so its mean needn't be the difference of the mean levels. A carrier counts as spread if under about half of it lies in a sphere of 15 atoms' volume. So small a cell can't hold a shallow, hydrogen-like state. A state with no unpaired electron is spin-restricted. Each method has its own state of each charge, which is the lowest that it found, except that one with a spread carrier has to be 0.7 eV lower to count, and one with a carrier trapped elsewhere 0.5 eV. Charges that weren't tried can be lower, as the film itself can trap further carriers. A bond is any contact within 0.45 Å of the covalent radii's sum that no third atom bridges at over 80°. Formation energies have the Fermi level at the method's own valence edge, and exchange atoms with graphite. They leave out what the glass itself gained, where undoing the defect shows a gain. If the C held all the change, its formal valence would be the charge. An atom's spin or share is that in its Voronoi cell.", "charges_tried": ["+4", "+3", "+2", "+1", "0", "−1", "−2", "−3", "−4"], "site": "2 of 6", "place_angstrom": [2.76, 6.33, 0.29], "the_host_cells_atoms_by_number_of_bonds_in_r2scan": {"La": {"6": 3, "7": 6, "8": 11}, "O": {"2": 3, "3": 46, "4": 21}, "Si": {"4": 20}}, "structure_before_relaxing_made_from_the_r2scan_host": {"lattice_angstrom": [[11.827, -0.189, -0.436], [-0.199, 11.083, 0.387], [-0.418, 0.364, 11.994]], "positions_angstrom": {"La1": [1.03, 6.84, 3.81], "La2": [10.43, 5.67, 6.01], "La3": [8.43, 5.66, 9.57], "La4": [3.99, 1.27, 1.88], "La5": [2.91, 9.39, 6.31], "La6": [5.82, 4.3, 0.14], "La7": [7.05, 10.59, 5.03], "La8": [8.84, 6.11, 2.24], "La9": [1.8, 6.75, 9.69], "La10": [2.69, 10.22, 9.88], "La11": [7.77, 9.98, 1.3], "La12": [11.55, 1.12, 1.29], "La13": [2.99, 3.25, 8.86], "La14": [9.23, 2.0, 6.92], "La15": [5.1, 6.84, 8.0], "La16": [2.03, 3.06, 4.61], "La17": [10.99, 10.38, 5.57], "La18": [5.8, 3.87, 4.61], "La19": [10.89, 8.59, 11.68], "La20": [8.29, 9.49, 8.28], "O21": [2.77, 7.09, 5.68], "O22": [8.95, 10.99, 6.29], "O23": [1.11, 5.15, 5.8], "O24": [4.07, 0.0, 7.26], "O25": [2.17, 2.31, 6.85], "O26": [2.13, 4.99, 2.81], "O27": [11.23, 2.18, 9.66], "O28": [1.05, 8.43, 1.99], "O29": [6.11, 4.75, 8.75], "O30": [0.45, 8.97, 9.79], "O31": [10.27, 4.05, 8.0], "O32": [6.45, 2.63, 1.75], "O33": [5.21, 0.39, 9.42], "O34": [1.73, 1.18, 9.04], "O35": [5.89, 10.26, 2.7], "O36": [4.79, 6.58, 1.01], "O37": [1.58, 9.41, 4.34], "O38": [9.56, 0.3, 8.83], "O39": [3.09, 4.09, 12.76], "O40": [-0.1, 6.92, 8.24], "O41": [9.83, 8.36, 1.66], "O42": [7.16, 8.4, 6.33], "O43": [2.78, 8.4, 11.36], "O44": [4.95, 7.71, 3.37], "O45": [5.21, 2.36, 7.78], "O46": [7.23, 3.42, 6.64], "O47": [10.95, 10.37, 3.06], "O48": [11.35, 2.41, 3.29], "O49": [6.78, 0.2, 7.2], "O50": [1.0, 4.36, 9.55], "O51": [6.89, 7.72, 9.32], "O52": [4.47, 0.16, -0.29], "O53": [9.88, 7.75, 9.54], "O54": [4.22, 6.35, 10.51], "O55": [8.41, 6.4, 4.69], "O56": [9.17, 1.73, 11.07], "O57": [7.08, 7.73, 1.85], "O58": [10.85, 7.92, 4.13], "O59": [8.65, 9.45, 3.68], "O60": [6.31, 5.38, 2.65], "O61": [6.08, 6.04, 5.99], "O62": [8.91, 3.49, 2.67], "O63": [4.16, 2.32, 3.9], "O64": [11.52, 1.29, 6.61], "O65": [6.67, 1.3, 11.32], "O66": [3.29, 8.36, 8.47], "O67": [7.57, 3.89, 11.29], "O68": [4.69, 9.82, 4.89], "O69": [1.9, 2.44, 2.27], "O70": [10.53, 5.81, 0.51], "O71": [3.0, 5.49, 7.84], "O72": [7.98, 9.22, 11.2], "O73": [10.54, 4.64, 10.42], "O74": [7.57, 2.56, 9.08], "O75": [4.69, 2.82, 10.55], "O76": [8.45, 6.34, 7.27], "O77": [5.42, 8.64, 11.3], "O78": [10.81, 5.09, 3.42], "O79": [3.41, 9.66, 2.52], "O80": [0.43, 6.75, 11.61], "O81": [10.78, 11.03, 11.55], "O82": [7.37, 1.86, 4.06], "O83": [1.22, 10.73, 7.26], "O84": [10.42, 8.93, 7.3], "O85": [7.2, 6.57, 11.58], "O86": [9.87, 3.5, 5.2], "O87": [1.48, 11.13, 2.13], "O88": [0.69, 4.02, 0.8], "O89": [3.65, 4.54, 5.53], "O90": [8.69, 1.0, 1.83], "Si91": [10.1, 8.98, 3.14], "Si92": [1.76, 9.68, 2.75], "Si93": [4.15, 7.63, 11.54], "Si94": [7.51, 6.82, 5.98], "Si95": [6.5, 3.36, 8.05], "Si96": [2.63, 5.58, 6.24], "Si97": [6.91, 8.04, 10.94], "Si98": [-0.56, 5.61, 12.13], "Si99": [1.21, 1.16, 7.49], "Si100": [10.27, 0.93, 10.11], "Si101": [11.28, 3.74, 9.22], "Si102": [10.29, 3.56, 3.65], "Si103": [7.83, 2.18, 2.52], "Si104": [4.75, 9.32, 3.36], "Si105": [7.74, 2.42, 10.74], "Si106": [2.14, 3.92, 1.61], "Si107": [5.8, 6.87, 2.28], "Si108": [11.1, 8.06, 8.48], "Si109": [5.38, 0.68, 7.8], "Si110": [5.1, 1.28, 10.8], "C111": [2.76, 6.33, 0.29]}}, "gap_in_hse06_ev": 5.89, "gap_in_r2scan_ev": 4.62, "levels": [{"charges": "+4/+3", "above_valence_edge_in_hse06_ev": 3.72, "below_conduction_edge_in_hse06_ev": 2.17, "above_valence_edge_in_r2scan_ev": 2.89}, {"charges": "+3/+2", "above_valence_edge_in_hse06_ev": 1.76, "below_conduction_edge_in_hse06_ev": 4.13, "above_valence_edge_in_r2scan_ev": 0.75}, {"charges": "+2/+1", "above_valence_edge_in_hse06_ev": 2.98, "below_conduction_edge_in_hse06_ev": 2.91, "above_valence_edge_in_r2scan_ev": 2.1}, {"charges": "+1/0", "above_valence_edge_in_hse06_ev": 2.86, "below_conduction_edge_in_hse06_ev": 3.03, "above_valence_edge_in_r2scan_ev": 1.97}, {"charges": "0/−1", "above_valence_edge_in_hse06_ev": 3.52, "below_conduction_edge_in_hse06_ev": 2.37, "above_valence_edge_in_r2scan_ev": 2.56}, {"charges": "−1/−2", "above_valence_edge_in_hse06_ev": 4.05, "below_conduction_edge_in_hse06_ev": 1.84, "above_valence_edge_in_r2scan_ev": 3.2}, {"charges": "−2/−3", "above_valence_edge_in_hse06_ev": 5.04, "below_conduction_edge_in_hse06_ev": 0.85, "above_valence_edge_in_r2scan_ev": 4.01}, {"charges": "−3/−4", "above_valence_edge_in_hse06_ev": 4.26, "below_conduction_edge_in_hse06_ev": 1.64, "above_valence_edge_in_r2scan_ev": 3.42}, {"charges": "+4/+2", "above_valence_edge_in_hse06_ev": 2.74, "below_conduction_edge_in_hse06_ev": 3.15, "above_valence_edge_in_r2scan_ev": 1.82}, {"charges": "+2/0", "above_valence_edge_in_hse06_ev": 2.92, "below_conduction_edge_in_hse06_ev": 2.97, "above_valence_edge_in_r2scan_ev": 2.03}, {"charges": "−2/−4", "above_valence_edge_in_hse06_ev": 4.65, "below_conduction_edge_in_hse06_ev": 1.25, "above_valence_edge_in_r2scan_ev": 3.71}], "vertical_levels": [{"from_charge": "+3", "to_charge": "+4", "above_valence_edge_in_hse06_ev": -0.63, "below_conduction_edge_in_hse06_ev": 6.52, "notes_on_hse06": ["Here it lies within the valence band."]}, {"from_charge": "+3", "to_charge": "+2", "above_valence_edge_in_hse06_ev": 4.17, "below_conduction_edge_in_hse06_ev": 1.72}, {"from_charge": "+2", "to_charge": "+1", "above_valence_edge_in_hse06_ev": 4.39, "below_conduction_edge_in_hse06_ev": 1.5}, {"from_charge": "+1", "to_charge": "+2", "above_valence_edge_in_hse06_ev": 1.16, "below_conduction_edge_in_hse06_ev": 4.73}, {"from_charge": "+1", "to_charge": "0", "above_valence_edge_in_hse06_ev": 4.68, "below_conduction_edge_in_hse06_ev": 1.22}, {"from_charge": "0", "to_charge": "+1", "above_valence_edge_in_hse06_ev": 0.35, "below_conduction_edge_in_hse06_ev": 5.54}, {"from_charge": "0", "to_charge": "−1", "above_valence_edge_in_hse06_ev": 5.07, "below_conduction_edge_in_hse06_ev": 0.83}, {"from_charge": "−1", "to_charge": "0", "above_valence_edge_in_hse06_ev": 1.98, "below_conduction_edge_in_hse06_ev": 3.92}, {"from_charge": "−1", "to_charge": "−2", "above_valence_edge_in_hse06_ev": 5.79, "below_conduction_edge_in_hse06_ev": 0.11}, {"from_charge": "−2", "to_charge": "−1", "above_valence_edge_in_hse06_ev": 2.5, "below_conduction_edge_in_hse06_ev": 3.39}, {"from_charge": "−3", "to_charge": "−2", "above_valence_edge_in_hse06_ev": 1.86, "below_conduction_edge_in_hse06_ev": 4.04}, {"from_charge": "−3", "to_charge": "−4", "above_valence_edge_in_hse06_ev": 5.63, "below_conduction_edge_in_hse06_ev": 0.26}, {"from_charge": "−4", "to_charge": "−3", "above_valence_edge_in_hse06_ev": 2.95, "below_conduction_edge_in_hse06_ev": 2.95}], "u_by_charge_in_hse06_ev": {"+3": -1.96, "+2": 1.22, "+1": -0.12, "0": 0.66, "−1": 0.53, "−2": 0.98, "−3": -0.78}, "gained_by_the_glass_itself_in_hse06_ev": 0.1, "gained_by_the_glass_itself_in_r2scan_ev": 0.18, "states_in_hse06": [{"charge": "+4", "unpaired_electrons": 0, "lowest_of_the_charges_tried_at_fermi_levels": "below 2.74 eV", "formation_energy_in_r2scan_ev": -3.5, "correction_included_in_hse06_ev": 2.07, "bonds_of_the_added_C": "O at 1.20, O at 1.33, O at 1.33 Å", "other_minima": [{"uncorrected_energy_over_this_in_hse06_ev": 0.28, "unpaired_electrons": 0}, {"uncorrected_energy_over_this_in_hse06_ev": 1.4, "unpaired_electrons": 0}], "unpaired_electrons_tried_in_either_method": [0], "starts": {"HSE06": 3, "r²SCAN": 13}, "largest_force_ev_per_angstrom": 0.021, "relaxed_positions_of_atoms_that_moved_over_0.15_angstrom": {"La1": [1.01, 6.28, 3.6], "La4": [4.41, 1.45, 1.8], "La5": [2.81, 9.25, 6.34], "La6": [5.92, 4.25, -0.11], "La7": [6.73, 10.88, 5.2], "La8": [9.03, 6.26, 2.46], "La9": [1.75, 6.68, 9.57], "La12": [11.22, 1.21, 1.3], "La13": [2.77, 3.12, 9.01], "La14": [9.2, 2.01, 7.1], "La16": [2.3, 2.68, 4.63], "La17": [10.74, 10.58, 5.46], "La18": [5.9, 4.01, 4.68], "La19": [10.71, 8.67, 11.36], "O21": [3.37, 6.99, 6.16], "O22": [8.76, 11.11, 6.27], "O23": [1.25, 5.4, 5.77], "O24": [3.92, -0.09, 7.27], "O25": [1.92, 2.57, 6.94], "O26": [2.13, 4.36, 2.97], "O28": [2.62, 6.64, 1.59], "O31": [10.14, 4.17, 8.16], "O32": [6.5, 2.82, 1.67], "O34": [1.67, 0.91, 8.79], "O35": [5.85, 10.45, 2.77], "O36": [5.21, 6.43, 0.99], "O37": [1.93, 8.47, 4.03], "O39": [3.14, 3.89, 12.8], "O40": [-0.04, 7.04, 8.1], "O41": [9.96, 8.58, 1.38], "O42": [7.36, 8.57, 6.07], "O43": [2.85, 8.29, 11.87], "O44": [4.79, 7.95, 2.99], "O45": [5.06, 2.31, 7.84], "O47": [12.2, 9.97, 2.3], "O48": [11.24, 2.26, 3.33], "O49": [6.61, 0.18, 7.16], "O50": [0.88, 4.41, 9.64], "O51": [6.84, 7.81, 9.19], "O52": [4.41, 0.03, -0.35], "O53": [9.89, 7.83, 9.37], "O55": [8.67, 6.52, 4.75], "O56": [9.12, 1.59, 11.07], "O57": [7.24, 7.92, 2.02], "O58": [11.02, 7.87, 3.64], "O59": [9.9, 10.38, 3.17], "O60": [6.49, 5.65, 3.01], "O61": [6.27, 6.14, 6.01], "O63": [4.35, 2.18, 3.92], "O64": [11.37, 1.2, 6.67], "O66": [3.18, 8.38, 8.63], "O69": [1.86, 1.96, 2.04], "O70": [10.93, 5.88, 0.89], "O71": [3.0, 5.23, 7.95], "O73": [10.46, 4.71, 10.6], "O74": [7.45, 2.39, 9.09], "O76": [8.57, 6.54, 7.27], "O78": [10.83, 4.97, 3.62], "O79": [3.25, 10.19, 2.68], "O83": [1.24, 11.15, 6.48], "O84": [10.52, 9.09, 7.19], "O85": [7.22, 6.63, 11.42], "O86": [9.81, 3.4, 5.31], "O87": [1.69, 8.63, 1.26], "O90": [8.7, 1.2, 1.66], "Si91": [10.75, 9.1, 2.68], "Si92": [1.83, 9.42, 2.78], "Si93": [4.33, 7.48, 11.61], "Si94": [7.66, 6.97, 5.95], "Si95": [6.39, 3.26, 8.11], "Si96": [2.78, 5.49, 6.32], "Si97": [6.9, 8.1, 10.8], "Si99": [1.13, 1.18, 7.27], "Si101": [11.16, 3.82, 9.37], "Si102": [10.24, 3.46, 3.76], "Si103": [7.85, 2.32, 2.45], "Si104": [4.66, 9.52, 3.35], "Si106": [2.15, 3.52, 1.59], "Si107": [5.96, 7.01, 2.36], "Si108": [11.15, 8.17, 8.34], "Si109": [5.23, 0.64, 7.8], "C111": [2.53, 7.65, 0.95]}}, {"charge": "+3", "unpaired_electrons": 1, "carriers": "on or beside the defect", "formation_energy_in_r2scan_ev": -0.61, "correction_included_in_hse06_ev": 1.38, "bonds_of_the_added_C": "O at 1.33, O at 1.36, O at 1.38, La at 3.06 Å", "atoms_with_most_spin": [{"atom": "C111", "spin": 0.61}, {"atom": "O28", "spin": 0.12, "from_the_added_atom_angstrom": 1.3, "bonds": "C at 1.33, Si at 1.76, La at 2.56 Å"}, {"atom": "O80", "spin": 0.11, "from_the_added_atom_angstrom": 1.4, "bonds": "C at 1.36, Si at 1.73, La at 2.61 Å"}], "other_minima": [{"uncorrected_energy_over_this_in_hse06_ev": 0.17, "unpaired_electrons": 1}], "unpaired_electrons_tried_in_either_method": [1], "starts": {"HSE06": 2, "r²SCAN": 24}, "largest_force_ev_per_angstrom": 0.02, "relaxed_positions_of_atoms_that_moved_over_0.15_angstrom": {"La1": [0.86, 6.4, 3.55], "La2": [10.48, 5.53, 6.1], "La4": [4.4, 1.3, 1.92], "La8": [8.92, 6.09, 2.47], "La9": [1.84, 6.74, 9.37], "La11": [7.64, 10.11, 1.2], "La12": [11.52, 0.76, 1.35], "La14": [9.18, 2.06, 7.06], "La15": [5.14, 6.84, 7.82], "La16": [2.17, 2.87, 4.59], "La17": [10.77, 10.53, 5.71], "La19": [10.71, 8.99, 11.64], "O21": [3.38, 7.1, 6.03], "O22": [8.78, 11.09, 6.47], "O23": [1.25, 5.47, 5.74], "O26": [2.1, 4.54, 2.81], "O27": [11.17, 2.41, 9.67], "O28": [2.13, 7.6, 1.68], "O31": [10.18, 4.23, 8.14], "O36": [4.93, 6.47, 1.04], "O37": [1.72, 8.61, 4.01], "O39": [3.25, 3.83, 12.85], "O41": [9.9, 9.56, 1.45], "O43": [2.69, 8.25, 11.63], "O47": [11.33, 10.3, 3.45], "O49": [6.63, 0.12, 7.17], "O50": [1.02, 4.46, 9.43], "O55": [8.63, 6.47, 4.77], "O58": [10.68, 7.66, 3.08], "O59": [8.9, 9.54, 3.92], "O60": [6.46, 5.46, 2.78], "O61": [6.25, 6.02, 5.93], "O64": [11.44, 1.32, 6.75], "O69": [1.97, 1.97, 2.12], "O70": [11.21, 6.0, 0.8], "O71": [3.09, 5.36, 7.83], "O73": [10.83, 5.05, 10.45], "O78": [10.79, 4.94, 3.55], "O79": [3.42, 9.87, 2.53], "O80": [1.2, 6.59, 11.9], "O81": [10.95, 11.26, 11.41], "O83": [1.16, 10.83, 7.07], "O84": [10.37, 9.05, 7.45], "O86": [9.92, 3.35, 5.27], "O87": [0.92, 9.9, 1.63], "O88": [0.89, 3.85, 0.65], "Si91": [10.19, 9.2, 3.02], "Si92": [1.97, 9.14, 2.52], "Si93": [4.19, 7.46, 11.59], "Si96": [2.81, 5.61, 6.21], "Si98": [-0.19, 5.63, 12.26], "Si100": [10.29, 1.12, 10.08], "Si101": [11.31, 3.95, 9.26], "Si102": [10.3, 3.38, 3.71], "Si106": [2.23, 3.51, 1.57], "C111": [2.02, 7.44, 0.36]}}, {"charge": "+2", "unpaired_electrons": 0, "carriers": "on or beside the defect", "lowest_of_the_charges_tried_at_fermi_levels": "above 2.74 eV and below 2.92 eV", "formation_energy_in_r2scan_ev": 0.13, "correction_included_in_hse06_ev": 0.64, "bonds_of_the_added_C": "O at 1.22, O at 1.32, Si at 1.96 Å", "other_minima": [{"uncorrected_energy_over_this_in_hse06_ev": 0.24, "unpaired_electrons": 0}], "unpaired_electrons_tried_in_either_method": [0, 2], "starts": {"HSE06": 3, "r²SCAN": 35}, "largest_force_ev_per_angstrom": 0.031, "relaxed_positions_of_atoms_that_moved_over_0.15_angstrom": {"La1": [0.79, 6.5, 3.4], "La2": [10.57, 5.45, 6.17], "La3": [8.35, 5.8, 9.67], "La4": [4.26, 1.19, 1.96], "La6": [5.88, 4.11, 0.13], "La7": [7.16, 10.43, 5.03], "La8": [8.67, 6.35, 2.68], "La9": [1.78, 6.67, 9.07], "La10": [2.7, 10.21, 9.71], "La11": [7.3, 10.07, 1.18], "La12": [11.27, 0.87, 1.37], "La13": [3.12, 3.3, 8.91], "La15": [5.12, 6.85, 7.59], "La16": [2.05, 2.67, 4.56], "La17": [11.11, 10.32, 5.88], "La19": [10.99, 8.97, 12.04], "La20": [8.2, 9.61, 8.51], "O21": [3.29, 7.11, 5.88], "O23": [1.16, 5.52, 5.7], "O26": [2.0, 4.58, 2.73], "O27": [11.38, 2.3, 9.61], "O28": [0.75, 10.18, 2.2], "O30": [0.56, 8.77, 10.11], "O34": [1.92, 1.25, 9.17], "O35": [5.65, 10.29, 2.92], "O36": [4.71, 6.18, 1.0], "O37": [1.16, 8.65, 4.46], "O38": [9.53, 0.48, 8.89], "O39": [3.23, 3.76, 12.88], "O40": [-0.38, 6.98, 8.44], "O41": [9.72, 9.8, 1.23], "O42": [7.38, 8.43, 6.47], "O43": [1.54, 8.05, 13.0], "O44": [4.58, 7.74, 3.06], "O47": [10.62, 10.39, 3.59], "O48": [11.34, 2.51, 3.07], "O50": [1.01, 4.43, 9.21], "O51": [6.6, 7.78, 9.18], "O52": [5.07, -0.04, -0.05], "O53": [9.84, 7.88, 9.98], "O54": [3.78, 5.89, 10.48], "O55": [8.85, 6.63, 4.94], "O56": [9.38, 1.92, 11.08], "O57": [6.83, 7.71, 1.65], "O58": [10.6, 7.81, 2.51], "O59": [8.38, 9.01, 3.36], "O60": [6.3, 5.51, 2.87], "O61": [6.39, 6.08, 5.84], "O62": [8.8, 3.5, 2.78], "O63": [4.22, 2.18, 3.95], "O64": [11.6, 1.23, 6.74], "O65": [6.89, 1.36, 11.14], "O68": [4.93, 9.36, 5.17], "O69": [1.91, 1.97, 2.13], "O70": [11.32, 5.92, 0.68], "O71": [3.13, 5.33, 7.64], "O72": [7.21, 9.34, 11.1], "O73": [10.79, 4.9, 10.34], "O74": [7.7, 2.72, 9.02], "O75": [4.7, 2.7, 10.64], "O76": [8.57, 6.3, 7.44], "O77": [4.71, 8.33, 11.08], "O78": [10.67, 5.12, 3.49], "O79": [3.13, 9.95, 3.3], "O80": [1.19, 6.37, 11.56], "O81": [11.03, 11.18, 11.38], "O83": [1.33, 10.66, 7.7], "O84": [10.42, 9.14, 7.79], "O85": [6.78, 6.57, 11.39], "O86": [10.0, 3.37, 5.2], "O87": [1.4, 11.2, 4.76], "O88": [0.9, 3.74, 0.54], "O89": [3.6, 4.49, 5.24], "Si91": [9.86, 9.25, 2.77], "Si92": [1.46, 10.02, 3.63], "Si93": [3.8, 7.07, 11.55], "Si94": [7.77, 6.88, 6.13], "Si96": [2.76, 5.61, 6.03], "Si97": [6.36, 8.02, 10.79], "Si98": [-0.21, 5.49, 12.11], "Si99": [1.3, 1.18, 7.65], "Si100": [10.42, 1.09, 10.06], "Si104": [4.6, 9.27, 3.6], "Si105": [7.93, 2.52, 10.65], "Si106": [2.18, 3.48, 1.56], "Si107": [5.63, 6.83, 2.22], "Si108": [11.02, 8.12, 8.86], "Si110": [5.29, 1.21, 10.8], "C111": [2.35, 6.96, 0.1]}}, {"charge": "+1", "unpaired_electrons": 1, "carriers": "on or beside the defect", "formation_energy_in_r2scan_ev": 2.23, "correction_included_in_hse06_ev": 0.2, "bonds_of_the_added_C": "O at 1.28, O at 1.40, Si at 1.84 Å", "atoms_with_most_spin": [{"atom": "C111", "spin": 0.49}, {"atom": "O43", "spin": 0.2, "from_the_added_atom_angstrom": 1.3, "bonds": "C at 1.28, La at 2.49, La at 2.77 Å"}], "other_minima": [{"uncorrected_energy_over_this_in_hse06_ev": 0.19, "unpaired_electrons": 1}], "unpaired_electrons_tried_in_either_method": [1], "starts": {"HSE06": 2, "r²SCAN": 33}, "largest_force_ev_per_angstrom": 0.027, "relaxed_positions_of_atoms_that_moved_over_0.15_angstrom": {"La1": [0.78, 6.49, 3.45], "La2": [10.51, 5.44, 6.18], "La4": [4.27, 1.2, 1.93], "La6": [5.91, 4.09, 0.08], "La7": [7.13, 10.41, 5.03], "La8": [8.62, 6.37, 2.69], "La9": [1.8, 6.75, 9.0], "La10": [2.5, 10.1, 10.06], "La11": [7.32, 10.06, 1.15], "La12": [11.29, 0.83, 1.4], "La13": [3.07, 3.29, 8.99], "La15": [5.11, 6.82, 7.75], "La16": [2.07, 2.65, 4.58], "La17": [11.12, 10.33, 5.88], "La19": [11.05, 8.97, 11.96], "La20": [8.17, 9.59, 8.54], "O21": [3.25, 7.12, 6.06], "O23": [1.16, 5.5, 5.74], "O24": [4.4, 0.17, 6.7], "O26": [2.03, 4.57, 2.8], "O27": [11.35, 2.37, 9.7], "O28": [0.74, 10.15, 2.24], "O33": [4.97, 0.35, 9.26], "O34": [1.88, 1.22, 9.24], "O35": [5.64, 10.28, 2.86], "O36": [4.75, 6.13, 0.93], "O37": [1.22, 8.64, 4.49], "O38": [9.66, 0.42, 8.88], "O39": [3.31, 3.77, 12.95], "O40": [-0.4, 6.94, 8.4], "O41": [9.74, 9.77, 1.23], "O42": [7.34, 8.43, 6.51], "O43": [1.67, 8.69, 12.29], "O44": [4.49, 7.74, 2.93], "O47": [10.6, 10.38, 3.61], "O48": [11.33, 2.5, 3.07], "O49": [6.95, 0.33, 7.39], "O50": [1.01, 4.48, 9.26], "O51": [6.71, 7.7, 9.24], "O52": [4.95, -0.12, -0.18], "O53": [9.81, 7.87, 9.91], "O54": [3.86, 5.87, 10.41], "O55": [8.74, 6.6, 4.94], "O56": [9.32, 1.79, 11.09], "O57": [6.8, 7.71, 1.66], "O58": [10.58, 7.78, 2.6], "O59": [8.36, 9.02, 3.34], "O60": [6.25, 5.53, 2.9], "O61": [6.32, 6.08, 5.94], "O62": [8.78, 3.47, 2.8], "O64": [11.62, 1.2, 6.79], "O65": [6.82, 1.24, 11.0], "O66": [3.26, 8.54, 8.53], "O68": [4.97, 9.25, 5.08], "O69": [1.9, 2.01, 2.08], "O70": [11.59, 6.06, 0.71], "O71": [3.14, 5.25, 7.68], "O72": [7.31, 9.31, 11.11], "O73": [10.82, 4.97, 10.41], "O74": [7.75, 2.69, 9.0], "O75": [4.68, 2.66, 10.64], "O76": [8.56, 6.29, 7.44], "O77": [4.86, 8.27, 11.1], "O78": [10.64, 5.11, 3.5], "O79": [3.14, 10.0, 3.29], "O80": [1.17, 6.62, 11.34], "O81": [11.12, 11.22, 11.41], "O82": [7.29, 1.72, 4.11], "O83": [1.39, 10.65, 7.72], "O84": [10.27, 9.01, 7.61], "O85": [6.97, 6.54, 11.48], "O86": [10.0, 3.34, 5.21], "O87": [1.39, 11.22, 4.76], "O88": [1.1, 3.92, 0.47], "O89": [3.6, 4.52, 5.25], "Si91": [9.86, 9.23, 2.78], "Si92": [1.48, 10.01, 3.65], "Si93": [3.82, 7.06, 11.47], "Si94": [7.71, 6.88, 6.17], "Si96": [2.76, 5.59, 6.1], "Si97": [6.49, 7.96, 10.85], "Si98": [-0.01, 5.67, 12.05], "Si99": [1.33, 1.15, 7.69], "Si100": [10.46, 1.08, 10.09], "Si101": [11.34, 3.9, 9.21], "Si104": [4.58, 9.25, 3.53], "Si105": [7.9, 2.42, 10.63], "Si106": [2.25, 3.53, 1.58], "Si107": [5.58, 6.81, 2.17], "Si108": [10.94, 8.09, 8.74], "Si110": [5.2, 1.15, 10.69], "C111": [2.51, 7.26, -0.3]}}, {"charge": "0", "unpaired_electrons": 0, "carriers": "on or beside the defect", "lowest_of_the_charges_tried_at_fermi_levels": "above 2.92 eV and below 3.52 eV", "formation_energy_in_r2scan_ev": 4.2, "bonds_of_the_added_C": "O at 1.24, Si at 1.88, Si at 1.89 Å", "unpaired_electrons_tried_in_either_method": [0, 2], "starts": {"HSE06": 1, "r²SCAN": 41}, "largest_force_ev_per_angstrom": 0.023, "relaxed_positions_of_atoms_that_moved_over_0.15_angstrom": {"La4": [3.86, 1.34, 1.81], "La12": [11.4, 1.17, 1.36], "O26": [2.3, 5.1, 2.9], "O27": [11.21, 2.24, 9.84], "O28": [0.99, 8.57, 1.98], "O39": [3.42, 4.12, 12.94], "O48": [11.36, 2.32, 3.47], "O52": [4.34, 0.24, -0.35], "O56": [9.05, 1.55, 11.04], "O62": [8.86, 3.48, 2.86], "O63": [4.04, 2.37, 3.81], "O69": [1.76, 2.73, 1.97], "O70": [10.46, 6.0, 0.47], "O80": [1.06, 6.57, 11.93], "O87": [1.48, 11.29, 2.46], "O88": [-1.06, 3.5, 1.31], "Si98": [-1.07, 5.16, 12.54], "Si106": [2.42, 4.16, 1.58], "C111": [1.21, 5.16, 0.55]}}, {"charge": "−1", "unpaired_electrons": 1, "carriers": "on or beside the defect", "lowest_of_the_charges_tried_at_fermi_levels": "above 3.52 eV and below 4.05 eV", "formation_energy_in_r2scan_ev": 6.76, "correction_included_in_hse06_ev": 0.06, "bonds_of_the_added_C": "O at 1.35, Si at 1.82, Si at 1.85 Å", "atoms_with_most_spin": [{"atom": "C111", "spin": 0.61}, {"atom": "O80", "spin": 0.19, "from_the_added_atom_angstrom": 1.3, "bonds": "C at 1.35, La at 2.40, La at 2.59 Å"}], "other_minima": [{"uncorrected_energy_over_this_in_hse06_ev": 0.11, "unpaired_electrons": 1}], "unpaired_electrons_tried_in_either_method": [1, 3], "starts": {"HSE06": 2, "r²SCAN": 27}, "largest_force_ev_per_angstrom": 0.043, "relaxed_positions_of_atoms_that_moved_over_0.15_angstrom": {"La4": [3.78, 1.49, 1.75], "La12": [11.38, 1.21, 1.33], "La13": [2.98, 3.26, 8.68], "La16": [1.94, 3.15, 4.48], "O25": [2.12, 2.29, 6.71], "O26": [2.43, 5.11, 3.02], "O27": [11.21, 2.19, 9.83], "O28": [1.02, 8.65, 2.03], "O39": [3.33, 4.24, 12.9], "O44": [4.86, 7.78, 3.27], "O48": [11.32, 2.33, 3.46], "O52": [4.33, 0.25, -0.33], "O56": [9.04, 1.55, 11.04], "O62": [8.82, 3.49, 2.86], "O63": [4.02, 2.4, 3.8], "O69": [1.7, 2.86, 1.96], "O70": [10.26, 5.93, 0.3], "O79": [3.37, 9.84, 2.56], "O80": [0.78, 6.81, 11.91], "O82": [7.21, 1.83, 4.07], "O87": [1.47, 11.38, 2.52], "O88": [-1.13, 3.5, 1.28], "Si92": [1.73, 9.84, 2.87], "Si98": [-1.08, 5.15, 12.51], "Si106": [2.33, 4.33, 1.58], "C111": [1.08, 5.3, 0.62]}}, {"charge": "−2", "unpaired_electrons": 0, "carriers": "on or beside the defect", "lowest_of_the_charges_tried_at_fermi_levels": "above 4.05 eV and below 4.65 eV", "formation_energy_in_r2scan_ev": 9.96, "correction_included_in_hse06_ev": 0.29, "bonds_of_the_added_C": "O at 1.47, Si at 1.84, Si at 1.87, La at 2.84 Å", "other_minima": [{"uncorrected_energy_over_this_in_hse06_ev": 0.09, "unpaired_electrons": 0}, {"uncorrected_energy_over_this_in_hse06_ev": 0.35, "unpaired_electrons": 0}], "unpaired_electrons_tried_in_either_method": [0, 2], "starts": {"HSE06": 3, "r²SCAN": 33}, "largest_force_ev_per_angstrom": 0.037, "relaxed_positions_of_atoms_that_moved_over_0.15_angstrom": {"La1": [1.06, 6.93, 3.57], "La3": [8.48, 5.77, 9.71], "La4": [3.88, 1.56, 1.78], "La5": [3.07, 9.34, 6.38], "La9": [1.7, 6.54, 9.9], "La12": [11.48, 1.27, 1.31], "La13": [3.02, 3.19, 8.59], "La16": [1.99, 3.09, 4.41], "La17": [11.07, 10.24, 5.59], "La19": [11.07, 8.52, 11.83], "O21": [3.27, 7.05, 5.93], "O23": [1.19, 5.4, 5.7], "O25": [2.12, 2.18, 6.65], "O26": [2.36, 5.01, 2.96], "O27": [11.19, 2.15, 9.81], "O28": [0.91, 9.2, 2.1], "O30": [0.46, 8.79, 9.93], "O31": [10.45, 3.87, 7.89], "O37": [1.57, 9.28, 4.59], "O39": [3.35, 4.27, 12.86], "O40": [-0.17, 6.79, 8.41], "O43": [2.65, 8.3, 11.42], "O44": [4.8, 7.88, 3.18], "O47": [10.85, 10.43, 3.18], "O50": [1.07, 4.18, 9.57], "O56": [9.03, 1.51, 11.05], "O59": [8.56, 9.38, 3.58], "O60": [6.31, 5.55, 2.78], "O63": [4.12, 2.49, 3.78], "O64": [11.54, 1.12, 6.58], "O65": [6.55, 1.4, 11.34], "O69": [1.75, 2.81, 1.73], "O70": [10.22, 5.89, 0.18], "O71": [2.86, 5.47, 7.94], "O72": [7.74, 9.33, 11.13], "O73": [10.6, 4.69, 10.28], "O75": [4.56, 2.85, 10.47], "O77": [5.22, 8.66, 11.19], "O79": [3.31, 10.02, 2.71], "O80": [0.62, 7.1, 13.31], "O83": [1.27, 10.58, 7.33], "O85": [7.02, 6.64, 11.48], "O87": [1.54, 11.67, 3.28], "O88": [-0.96, 3.51, 1.12], "O89": [3.65, 4.39, 5.76], "Si92": [1.7, 10.07, 3.18], "Si97": [6.74, 8.12, 10.85], "Si98": [-0.96, 5.22, 12.37], "Si104": [4.71, 9.5, 3.33], "Si106": [2.29, 4.35, 1.44], "C111": [1.17, 5.51, 0.5]}}, {"charge": "−3", "unpaired_electrons": 1, "carriers": "on or beside the defect", "formation_energy_in_r2scan_ev": 13.97, "correction_included_in_hse06_ev": 0.86, "bonds_of_the_added_C": "Si at 1.82, Si at 1.83, La at 2.77 Å", "atoms_with_most_spin": [{"atom": "C111", "spin": 0.78}], "other_minima": [{"uncorrected_energy_over_this_in_hse06_ev": 0.11, "unpaired_electrons": 1}], "unpaired_electrons_tried_in_either_method": [1], "starts": {"HSE06": 2, "r²SCAN": 35}, "largest_force_ev_per_angstrom": 0.016, "relaxed_positions_of_atoms_that_moved_over_0.15_angstrom": {"La1": [0.96, 6.82, 3.16], "La2": [10.62, 5.56, 5.99], "La4": [3.81, 1.25, 1.92], "La9": [1.75, 6.61, 9.9], "La10": [2.52, 10.12, 9.76], "La11": [7.37, 10.12, 1.1], "La13": [3.07, 3.29, 8.66], "La15": [4.97, 6.89, 7.81], "La19": [10.69, 8.76, 11.7], "O21": [3.26, 7.08, 5.93], "O23": [1.17, 5.35, 5.76], "O26": [2.43, 4.92, 2.97], "O27": [11.14, 2.29, 9.6], "O28": [1.5, 11.12, 2.22], "O29": [6.02, 4.73, 8.63], "O30": [0.39, 8.77, 9.95], "O33": [4.99, 0.36, 9.49], "O35": [5.78, 10.26, 2.92], "O37": [1.25, 8.84, 4.43], "O39": [3.42, 4.03, 12.98], "O41": [9.6, 9.46, 1.38], "O42": [7.48, 8.38, 6.3], "O44": [4.76, 7.79, 3.21], "O47": [11.39, 10.21, 3.12], "O48": [11.28, 2.17, 3.39], "O49": [6.76, 0.07, 7.38], "O51": [6.81, 7.74, 9.19], "O52": [4.79, 0.14, -0.01], "O55": [8.63, 6.37, 4.73], "O57": [7.13, 7.83, 1.97], "O58": [10.51, 7.62, 2.98], "O59": [9.1, 9.62, 4.04], "O60": [6.33, 5.49, 2.75], "O61": [6.22, 6.09, 5.93], "O62": [8.86, 3.39, 2.78], "O65": [6.66, 1.4, 11.13], "O68": [5.02, 9.45, 5.26], "O69": [1.77, 2.65, 1.96], "O70": [10.51, 5.96, 0.41], "O72": [7.86, 9.31, 11.01], "O73": [10.61, 4.82, 10.3], "O74": [7.67, 2.67, 8.98], "O75": [4.53, 2.81, 10.56], "O76": [8.57, 6.22, 7.27], "O78": [10.86, 4.91, 3.36], "O79": [3.23, 10.02, 3.5], "O80": [0.44, 8.51, 13.47], "O81": [10.97, 11.17, 11.44], "O82": [7.21, 1.83, 4.11], "O83": [1.19, 10.62, 7.62], "O87": [1.48, 11.39, 4.9], "O88": [-0.86, 3.51, 1.08], "O89": [3.65, 4.42, 5.77], "O90": [8.45, 0.86, 1.93], "Si91": [10.12, 9.18, 2.88], "Si92": [1.4, 10.31, 3.64], "Si94": [7.69, 6.79, 5.99], "Si97": [6.85, 8.08, 10.79], "Si98": [-0.81, 5.23, 12.39], "Si104": [4.68, 9.35, 3.69], "Si106": [2.37, 4.15, 1.53], "C111": [1.41, 5.15, 0.34]}}, {"charge": "−4", "unpaired_electrons": 0, "carriers": "on or beside the defect", "lowest_of_the_charges_tried_at_fermi_levels": "above 4.65 eV", "formation_energy_in_r2scan_ev": 17.39, "correction_included_in_hse06_ev": 1.6, "bonds_of_the_added_C": "Si at 1.77, Si at 1.78, La at 2.56, La at 2.86 Å", "other_minima": [{"uncorrected_energy_over_this_in_hse06_ev": 0.18, "unpaired_electrons": 0}], "unpaired_electrons_tried_in_either_method": [0], "starts": {"HSE06": 3, "r²SCAN": 32}, "largest_force_ev_per_angstrom": 0.025, "relaxed_positions_of_atoms_that_moved_over_0.15_angstrom": {"La1": [0.99, 6.77, 2.92], "La2": [10.63, 5.54, 6.0], "La4": [3.81, 1.28, 1.92], "La7": [7.22, 10.53, 4.97], "La8": [8.92, 5.98, 2.33], "La9": [1.61, 6.46, 10.2], "La10": [2.5, 10.08, 9.78], "La11": [7.39, 10.1, 1.08], "La13": [3.06, 3.3, 8.57], "La15": [4.93, 6.88, 7.87], "La19": [10.62, 8.76, 11.67], "O21": [3.25, 7.07, 6.0], "O23": [1.16, 5.32, 5.82], "O24": [4.09, 0.11, 7.04], "O26": [2.53, 4.88, 3.07], "O27": [11.02, 2.28, 9.62], "O28": [1.53, 11.15, 2.23], "O30": [0.39, 8.73, 9.97], "O33": [4.94, 0.38, 9.42], "O35": [5.79, 10.25, 2.85], "O36": [4.95, 6.56, 0.95], "O37": [1.32, 8.78, 4.36], "O39": [3.41, 4.04, 12.99], "O40": [-0.09, 6.76, 8.38], "O41": [9.59, 9.46, 1.4], "O42": [7.5, 8.39, 6.25], "O44": [4.76, 7.78, 3.18], "O47": [11.41, 10.17, 3.1], "O48": [11.26, 2.12, 3.41], "O49": [6.78, 0.09, 7.39], "O50": [1.02, 4.21, 9.46], "O51": [6.82, 7.73, 9.18], "O52": [4.63, 0.17, -0.1], "O55": [8.63, 6.33, 4.74], "O56": [9.04, 1.56, 11.05], "O57": [7.15, 7.81, 1.97], "O58": [10.52, 7.57, 2.95], "O59": [9.17, 9.57, 4.06], "O60": [6.33, 5.48, 2.78], "O61": [6.22, 6.1, 5.95], "O62": [8.85, 3.34, 2.8], "O64": [11.51, 1.2, 6.75], "O65": [6.57, 1.38, 11.13], "O66": [3.4, 8.57, 8.43], "O68": [5.07, 9.46, 5.21], "O69": [1.77, 2.68, 2.02], "O70": [10.47, 5.92, 0.42], "O71": [2.83, 5.59, 8.03], "O72": [7.87, 9.27, 11.03], "O73": [10.67, 4.87, 10.3], "O75": [4.5, 2.84, 10.5], "O76": [8.58, 6.25, 7.28], "O78": [10.86, 4.86, 3.36], "O79": [3.26, 10.04, 3.47], "O80": [0.36, 8.72, 13.47], "O81": [10.95, 11.17, 11.45], "O82": [7.15, 1.85, 4.14], "O83": [1.21, 10.58, 7.63], "O84": [10.57, 8.84, 7.26], "O87": [1.48, 11.32, 4.9], "O88": [-0.88, 3.47, 1.05], "O89": [3.64, 4.4, 5.95], "O90": [8.38, 0.8, 2.03], "Si91": [10.15, 9.14, 2.87], "Si92": [1.41, 10.27, 3.61], "Si94": [7.69, 6.78, 6.0], "Si97": [6.86, 8.06, 10.78], "Si98": [-0.76, 5.22, 12.44], "Si102": [10.29, 3.37, 3.67], "Si103": [7.69, 2.12, 2.63], "Si104": [4.7, 9.35, 3.64], "Si106": [2.36, 4.19, 1.56], "Si110": [4.96, 1.33, 10.76], "C111": [1.38, 5.26, 0.53]}}]}